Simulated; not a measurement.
{"title": "NF₃ breaking its N–F bond, on bare InP(110)", "sort": "an etchant's dissociation", "process": "chemical etching, by neutral molecules or atoms in a vacuum, with no ions, light or solvent", "equation": "the surface + NF₃(g) → F (on 1 In) + NF₂ (on 1 P)", "notation": "A star marks an atom that is bound to the rest of the solid, a dot a dangling bond, and (g) one molecule or atom in the gas.", "surface": "bare InP(110).", "molecules": ["NF₃, nitrogen trifluoride"], "series": [{"series": "A molecule breaks one of its bonds on a bare surface (the surface: bare InP(110))", "what_changes": "the etchant", "here": "NF₃"}, {"series": "A molecule breaks one of its bonds on a bare surface (the etchant: NF₃)", "what_changes": "the surface and its site", "here": "bare InP(110)"}], "method": {"slab": "The slab was cut from the bulk crystal, with 5 atomic layers and a bare, relaxed back. The lowest 2 are held. For this record DFT relaxed all but the 24 held atoms of the slab's 60 (In₃₀P₃₀), in a periodic cell of 12.49 by 11.77 Å at 90° (1.47 nm²) that is 25 Å high.", "dft": "Plane-wave PAW DFT, with a cutoff of 570 eV (around which the plane waves fade out), a 2×2 mesh of k-points shifted from Γ by 0.5 and 0.5 of a step, Gaussian smearing of 0.01 eV and a dipole correction. Each gas is one molecule in a box, at the same cutoff. Structures were converged on r²SCAN+rVV10's own forces, to 0.03 eV/Å unless a doubt says otherwise, by our optimiser, in which a learned potential only chooses the next point. Each energy is then a single point with a search for lower electronic states, magnetic ones included. The values in HSE06-D3(BJ), rev-vdW-DF2, RPBE and ωB97M-V are such single points on r²SCAN+rVV10's structures, and not those methods' own minima or saddles. RPBE has no dispersion term, so can put a state that dispersion binds, as it does a large adsorbed molecule, far too high.", "search": "Paths were searched with the potential PET-MAD (PET-MAD-S 1.6, learned from r²SCAN without spin), with D3(BJ) added. From 4 choices of reacting atoms it relaxed 99 poses with the bonds half made, tried to climb from 16 of them to saddles, and drove the bonds from 10 other starts, and found 13 paths, repeats included. The choices were of these sorts: with only F drawn to In; with F drawn to In and N to P; with F drawn to In and N to In. 3 of the lowest paths were then tried in DFT. The record gives one that runs downhill from the gas if there is one, and otherwise the lowest, preferring those without side reactions. Each saddle has a negative curvature in DFT, and was followed down on both sides. A lower path, or another reaction altogether, may exist. Any barrier between the gas and the path's start wasn't searched for in DFT. Beside those counts, a second search from 40 new starts, with another learned potential, offered DFT no further path. The lowest product was sought from poses of the whole gas, and then by 664 relaxations in another learned potential, with the fragments set down at random sites or as in like cases' products. DFT relaxed 4 of the forms that those searches gave. The times that are listed leave out those searches' runs on the potentials.", "zero_point_terms": "They are harmonic, from the vibrations of 12 atoms at and around the reacting bonds, with all the others held.", "warnings": "The optimiser's points go through the program's interface for dynamics, which can warn of a trajectory's energy whenever the search jumps to an unrelated structure. A real change of electronic state at a given structure shows against its single point, and is then listed as a doubt."}, "known_errors": ["This sort of step hasn't been checked against measurements. Where 17 saddles from the same search were set against experiments, mostly for small molecules on silicon and metals, r²SCAN+rVV10's energy from the gas was off by 0.38 eV on average (70% of their mean size), and too low in 16.", "In a random 44 steps with a whole barrier, a harder search from another seed moved that by a mean 0.04 eV (3%), and lowered no highest saddle by over 0.05 eV, but in two it found only a barrier 0.3 or 0.5 eV (5 or 48%) higher. Of eight with a partial or stray path, it lowered one by 1.05 eV (75% of those barriers' mean). Of 11 with no barrier, it gave a saddle in one. ", "Energies are electronic ones, extrapolated to no smearing, with no zero-point, thermal or entropy terms and no spin–orbit coupling. They hold for this slab and coverage, and the slab's size wasn't varied for this case.", "The usual search tries only some starts, at nearby pairs of sites, so for a dissociation it can miss a much easier route, such as an attack from another side or by a farther atom."], "reacting_bonds": {"mechanism_searched": "One N–F bond parts. The halves were drawn towards open atoms of the surface, but are free to end anywhere, or to part further.", "site_and_mechanism": "with F drawn to In and N to P", "bonds_to_break": ["F62–N61"], "pairs_that_the_search_drew_together": ["In49–F62", "P56–N61"]}, "outcome": "One saddle was found on the path. The lowest product found with no other bond of the gas parted is another form of F (on 1 In) + NF₂ (on 1 P).", "values": [{"quantity": "barrier", "definition": "The energy of the saddle less that of the adsorbed complex. The path itself starts 0.03 eV above the latter, and no barrier between those two was calculated.", "eV": {"r²SCAN+rVV10": 0.08, "HSE06-D3(BJ)": 0.34, "rev-vdW-DF2": 0.05, "RPBE": 0.19, "ωB97M-V": 0.34}, "agreement": "The slab's 4 methods with dispersion span 0.29 eV.", "zero_point_term_to_add_eV": {"r²SCAN+rVV10": -0.04}}, {"quantity": "saddle's energy from the gas", "definition": "The energy of the saddle less that of the reactants apart. It's negative where the saddle lies below the gas's level.", "eV": {"r²SCAN+rVV10": -0.19, "HSE06-D3(BJ)": 0.12, "rev-vdW-DF2": -0.11, "RPBE": 0.36, "ωB97M-V": 0.07}, "agreement": "The slab's 4 methods with dispersion disagree on the sign, and span 0.31 eV, or 163% of r²SCAN+rVV10's value. RPBE, without dispersion, has the opposite sign to r²SCAN+rVV10.", "zero_point_term_to_add_eV": {"r²SCAN+rVV10": -0.01}}, {"quantity": "reverse barrier", "definition": "The energy of the saddle less that of the path's end.", "eV": {"r²SCAN+rVV10": 1.97, "HSE06-D3(BJ)": 2.13, "rev-vdW-DF2": 1.94, "RPBE": 1.86, "ωB97M-V": 2.28}, "agreement": "The slab's 4 methods with dispersion span 0.34 eV, or 17% of r²SCAN+rVV10's value.", "zero_point_term_to_add_eV": {"r²SCAN+rVV10": 0.0}}, {"quantity": "largest rise", "definition": "Each method's own largest rise from one state to a later one, between the reactants and the products, among the states that it calculated. In r²SCAN+rVV10 it's from the adsorbed complex to the saddle.", "eV": {"r²SCAN+rVV10": 0.08, "HSE06-D3(BJ)": 0.34, "rev-vdW-DF2": 0.05, "RPBE": 0.36, "ωB97M-V": 0.34}, "agreement": "The slab's 4 methods with dispersion span 0.29 eV.", "zero_point_term_to_add_eV": {"r²SCAN+rVV10": -0.04}}, {"quantity": "adsorption energy", "definition": "The energy of the adsorbed complex less that of the reactants apart. It's negative where the gas binds, before it reacts. Only places near the reacting sites were searched.", "eV": {"r²SCAN+rVV10": -0.27, "HSE06-D3(BJ)": -0.22, "rev-vdW-DF2": -0.17, "RPBE": 0.17, "ωB97M-V": -0.27}, "agreement": "The slab's 4 methods with dispersion agree on the sign, and span 0.10 eV, or 37% of r²SCAN+rVV10's value. RPBE, without dispersion, has the opposite sign to r²SCAN+rVV10.", "zero_point_term_to_add_eV": {"r²SCAN+rVV10": 0.02}}, {"quantity": "reaction energy", "definition": "The energy of the path's end less that of the reactants apart. It's negative where the step releases energy. The product is the minimum in which this path ends, and may not be the lowest.", "eV": {"r²SCAN+rVV10": -2.16, "HSE06-D3(BJ)": -2.0, "rev-vdW-DF2": -2.05, "RPBE": -1.51, "ωB97M-V": -2.2}, "agreement": "The slab's 4 methods with dispersion agree on the sign, and span 0.20 eV, or 9% of r²SCAN+rVV10's value. RPBE, without dispersion, has the same sign as r²SCAN+rVV10.", "zero_point_term_to_add_eV": {"r²SCAN+rVV10": -0.01}}, {"quantity": "reaction energy to the lowest product found", "definition": "The energy of the same bond's splitting, to the lowest product of a separate search over sites and conformers, which a learned potential proposed and DFT relaxed. No path to that product was calculated. This case's series take this value. In it N61 is bonded to F64, F63 and P55; F62 is bonded to In49.", "eV": {"r²SCAN+rVV10": -2.5, "HSE06-D3(BJ)": -2.35, "rev-vdW-DF2": -2.38, "RPBE": -1.81, "ωB97M-V": -2.59}, "agreement": "The slab's 4 methods with dispersion agree on the sign, and span 0.24 eV, or 10% of r²SCAN+rVV10's value. RPBE, without dispersion, has the same sign as r²SCAN+rVV10."}], "rate_constants": {"about": "log₁₀ of rates in s⁻¹ over one saddle at one site, by harmonic transition-state theory. Each takes its method's energies, and r²SCAN+rVV10's quantum vibrations of the atoms that the zero-point terms cover, with those under 50 cm⁻¹ raised to that. The spread is that of the methods with dispersion. It isn't the whole error, since tunnelling, other paths, anharmonic motion and the other atoms' entropy are left out. None is given where a barrier is too low for the theory, or from a molecule that the method binds by under 3kT. They haven't been checked against measurements, and aren't rates of growth or etching.", "tables": [{"of": "From the gas over the saddle. It's for a free site and an ideal gas at 1 Torr, and holds while adsorbed molecules mostly desorb again. None is given where they would mostly fill the site.", "rates": [{"celsius": 25, "log10_per_second": {"r²SCAN+rVV10": 4.7, "HSE06-D3(BJ)": -0.5, "rev-vdW-DF2": 3.5, "RPBE": -4.4, "ωB97M-V": 0.4}, "spread_in_decades": 5.2}, {"celsius": 250, "log10_per_second": {"r²SCAN+rVV10": 3.7, "HSE06-D3(BJ)": 0.8, "rev-vdW-DF2": 3.0, "RPBE": -1.5, "ωB97M-V": 1.3}, "spread_in_decades": 2.9}, {"celsius": 600, "log10_per_second": {"r²SCAN+rVV10": 3.4, "HSE06-D3(BJ)": 1.6, "rev-vdW-DF2": 3.0, "RPBE": 0.3, "ωB97M-V": 1.9}, "spread_in_decades": 1.8}]}, {"of": "From the adsorbed complex over the saddle. The molecule can desorb instead, so this doesn't rank gases by how readily they react.", "rates": [{"celsius": 25, "log10_per_second": {"r²SCAN+rVV10": 11.4, "HSE06-D3(BJ)": 7.1, "rev-vdW-DF2": null, "RPBE": null, "ωB97M-V": 7.0}}, {"celsius": 250, "log10_per_second": {"r²SCAN+rVV10": 11.8, "HSE06-D3(BJ)": 9.3, "rev-vdW-DF2": null, "RPBE": null, "ωB97M-V": 9.3}}, {"celsius": 600, "log10_per_second": {"r²SCAN+rVV10": 12.1, "HSE06-D3(BJ)": null, "rev-vdW-DF2": null, "RPBE": null, "ωB97M-V": 10.6}}]}, {"of": "Backwards from the path's end over the saddle.", "rates": [{"celsius": 25, "log10_per_second": {"r²SCAN+rVV10": -20.9, "HSE06-D3(BJ)": -23.6, "rev-vdW-DF2": -20.4, "RPBE": -19.1, "ωB97M-V": -26.1}, "spread_in_decades": 5.7}, {"celsius": 250, "log10_per_second": {"r²SCAN+rVV10": -6.6, "HSE06-D3(BJ)": -8.1, "rev-vdW-DF2": -6.3, "RPBE": -5.5, "ωB97M-V": -9.5}, "spread_in_decades": 3.2}, {"celsius": 600, "log10_per_second": {"r²SCAN+rVV10": 1.1, "HSE06-D3(BJ)": 0.2, "rev-vdW-DF2": 1.3, "RPBE": 1.7, "ωB97M-V": -0.7}, "spread_in_decades": 2.0}]}]}, "states": {"about": "All of these are r²SCAN+rVV10's, unless a key names another method. An atom's number is its place in the cell, and a bonded neighbour is any atom within about 1.3 times the sum of the covalent radii, which at a saddle can be a mere contact. Energies count from the surface before the step, with any arriving gas far away. An imaginary wavenumber is from DFT's curvature along a direction that the optimiser's model gave, so its size is a lower limit. A slab's gap and edges are those of the whole thin slab at its k-points, surface states and underside included, so they aren't the material's own. Those points omit Γ, so they can overstate even the slab's gap, and serve only to compare states. Where a molecule has no bound empty level, its LUMO is a state of its box. The dipole is the whole cell's, and is positive where its positive end is on top.", "in_order": [{"state": "the surface before the step", "is": "a minimum", "bonded_neighbours_Å": {"In49": "P59 2.51, P55 2.51, P43 2.52", "P56": "In52 2.51, In50 2.51, In39 2.56"}, "bader_charges_e": {"In49": 0.87, "P56": -0.82}, "gap_eV": {"r²SCAN+rVV10": 1.87, "HSE06-D3(BJ)": 2.25}, "band_edges_from_the_vacuum_eV": {"r²SCAN+rVV10": {"highest_filled": -5.66, "lowest_empty": -3.79}, "HSE06-D3(BJ)": {"highest_filled": -5.86, "lowest_empty": -3.61}}, "dipole_e_Å": 0.0}, {"state": "the arriving gas", "is": "a molecule of NF₃", "lengths_Å": {"F62–N61": 1.38}, "bonded_neighbours_Å": {"N61": "F63 1.38, F64 1.38, F62 1.38", "F62": "N61 1.38"}, "bader_charges_e": {"N61": 0.88, "F62": -0.29}, "homo_lumo_gap_eV": {"r²SCAN+rVV10": 8.08, "HSE06-D3(BJ)": 9.71}}, {"state": "the adsorbed complex", "is": "a minimum off the path, the lowest that was found with the gas whole, which may lie at another site", "energy_eV": -0.27, "lengths_Å": {"F62–N61": 1.37, "N61–In51": 2.81, "F64–In51": 3.52}, "bonded_neighbours_Å": {"In51": "P55 2.51, P57 2.51, P45 2.52", "N61": "F63 1.37, F62 1.37, F64 1.37", "F62": "N61 1.37", "F64": "N61 1.37"}, "bader_charges_e": {"In51": 0.92, "N61": 0.83, "F62": -0.29, "F64": -0.28, "sum over the atoms from the gas": -0.02}, "gap_eV": {"r²SCAN+rVV10": 1.88, "HSE06-D3(BJ)": 2.26}, "dipole_e_Å": 0.1}, {"state": "the path's start", "is": "a minimum", "energy_eV": -0.24, "lengths_Å": {"F62–N61": 1.44, "In49–F62": 2.72, "P56–N61": 3.32}}, {"state": "the saddle", "is": "a saddle", "energy_eV": -0.19, "lengths_Å": {"F62–N61": 1.59, "In49–F62": 2.39, "P56–N61": 2.95}, "imaginary_wavenumber_per_cm": 231, "bonded_neighbours_Å": {"In49": "F62 2.39, P59 2.51, P55 2.52, P43 2.54", "P56": "In50 2.51, In52 2.51, In39 2.58", "N61": "F63 1.34, F64 1.36, F62 1.59", "F62": "N61 1.59, In49 2.39"}, "bader_charges_e": {"In49": 1.0, "P56": -0.82, "N61": 0.83, "F62": -0.42, "sum over the atoms from the gas": -0.14}, "gap_eV": {"r²SCAN+rVV10": 1.34, "HSE06-D3(BJ)": 1.97}, "dipole_e_Å": 0.09}, {"state": "the path's end", "is": "a minimum", "energy_eV": -2.16, "lengths_Å": {"F62–N61": 3.1, "In49–F62": 1.99, "P56–N61": 1.81}, "bonded_neighbours_Å": {"In49": "F62 1.99, P59 2.56, P55 2.56, P43 2.59", "P56": "N61 1.81, In52 2.58, In50 2.59, In39 2.63", "N61": "F63 1.42, F64 1.43, P56 1.81", "F62": "In49 1.99"}, "bader_charges_e": {"In49": 1.22, "P56": -0.02, "N61": -0.02, "F62": -0.76, "sum over the atoms from the gas": -1.49}, "gap_eV": {"r²SCAN+rVV10": 1.83, "HSE06-D3(BJ)": 2.24}, "dipole_e_Å": -0.39}]}, "structures": {"about": "Positions in Å of the reacting groups and the atoms that hold them, with the vacuum along +z. The minima and saddles are r²SCAN+rVV10's. The slab is periodic in its plane, so two bonded atoms may be printed a cell apart.", "the path's start": "In39 6.24 -2.96 12.56; P43 4.16 -1.47 12.49; In49 4.14 0.43 14.15; In50 4.17 -5.49 14.12; In52 8.35 -5.50 14.11; P55 6.23 1.66 14.78; P56 6.27 -4.28 14.77; P59 2.06 1.70 14.77; N61 4.52 -2.08 16.55; F62 3.70 -0.91 16.48; F63 3.99 -2.72 17.62; F64 5.68 -1.56 17.07", "the saddle": "In39 6.23 -2.95 12.55; P43 4.16 -1.46 12.50; In49 4.13 0.41 14.23; In50 4.14 -5.51 14.11; In52 8.38 -5.51 14.11; P55 6.24 1.68 14.78; P56 6.26 -4.32 14.73; P59 2.05 1.70 14.78; N61 4.89 -2.16 16.20; F62 3.93 -0.89 16.22; F63 4.37 -2.84 17.23; F64 5.99 -1.59 16.75", "the path's end": "In39 6.20 -2.81 12.38; P43 4.13 -1.39 12.48; In49 4.16 0.21 14.52; In50 3.89 -5.61 14.13; In52 8.59 -5.62 14.08; P55 6.22 1.68 14.84; P56 6.25 -4.56 14.34; P59 2.09 1.69 14.81; N61 6.24 -3.59 15.86; F62 4.13 -1.30 15.82; F63 6.98 -4.38 16.78; F64 7.14 -2.51 15.64"}, "run_times": ["search for the step's paths with the learned potential PET-MAD and D3(BJ) (64 atoms): 832 s on 16 vCPUs (AMD EPYC).", "starts for a second search with the learned potential PET-MAD and D3(BJ) (64 atoms): 220 s on 8 vCPUs (AMD EPYC).", "searches for saddles and their ends with a learned potential, and not DFT (64 atoms): 28 s on one shared H100.", "r²SCAN+rVV10 relaxation, with the learned potential PET-MAD choosing the steps, 8 runs (60 to 64 atoms): 49 to 146 s each on 16 vCPUs (AMD EPYC, AMD EPYC 9755).", "r²SCAN+rVV10 single point, with a search for lower electronic states, 11 runs (60 to 64 atoms): 73 to 203 s each on 16 vCPUs (AMD EPYC, AMD EPYC 9755).", "r²SCAN+rVV10 relaxation of a molecule in the DFT code, with the learned potential PET-MAD choosing the steps (4 atoms): 17 s on 8 vCPUs (AMD EPYC).", "r²SCAN+rVV10 single point of a molecule in the DFT code, with a search for lower electronic states (4 atoms): 14 s on 8 vCPUs (AMD EPYC).", "r²SCAN+rVV10 search for saddles and their ends in the DFT code, with the learned potential PET-MAD choosing the steps (64 atoms): 1,203 s on 16 vCPUs (AMD EPYC).", "rev-vdW-DF2 single point, with a search for lower electronic states, 2 runs (60 to 64 atoms): 58 to 128 s each on 16 vCPUs (AMD EPYC, Intel Xeon 6975P-C).", "RPBE single point, with a search for lower electronic states, 2 runs (60 to 64 atoms): 44 to 97 s each on 16 vCPUs (AMD EPYC, Intel Xeon 6975P-C).", "HSE06-D3(BJ) single point, with a search for lower electronic states, 2 runs (60 to 64 atoms): 22 to 26 s each on one H100.", "ωB97M-V single point, with a search for lower electronic states (64 atoms): 68 s on one H100.", "rev-vdW-DF2 single point of a molecule in the DFT code, with a search for lower electronic states (4 atoms): 11 s on 8 vCPUs (AMD EPYC).", "RPBE single point of a molecule in the DFT code, with a search for lower electronic states (4 atoms): 6 s on 8 vCPUs (AMD EPYC).", "HSE06-D3(BJ) single point of a molecule in the DFT code, with a search for lower electronic states (4 atoms): 12 s on 8 vCPUs (AMD EPYC).", "ωB97M-V single point of a molecule in the DFT code, with a search for lower electronic states (4 atoms): 63 s on 8 vCPUs (AMD EPYC).", "ωB97M-V single point, with a search for lower electronic states (60 atoms): 61 s on one H200.", "rev-vdW-DF2 single points on 3 structures in the DFT code, with a search for lower electronic states (64 atoms): 170 s on 16 vCPUs (AMD EPYC).", "RPBE single points on 3 structures in the DFT code, with a search for lower electronic states (64 atoms): 196 s on 16 vCPUs (AMD EPYC).", "HSE06-D3(BJ) single points on 3 structures in the DFT code, with a search for lower electronic states (64 atoms): 57 s on one H200.", "ωB97M-V single points on 3 structures in the DFT code, with a search for lower electronic states (64 atoms): 215 s on one H100.", "r²SCAN+rVV10 force constants by finite differences in the DFT code, 4 runs (60 to 64 atoms): 472 to 845 s each on 16 vCPUs (AMD EPYC).", "r²SCAN+rVV10 force constants by finite differences in the DFT code (4 atoms): 47 s on 8 vCPUs (AMD EPYC)."]}